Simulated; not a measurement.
{"formula": "PbMn5Br12", "space_group": "C2/m", "property": "refractive index and optical absorption", "method": {"name": "r²SCAN+U+rVV10 by independent particles, moved to HSE06's gap, without excitons, local fields, phonons or spin–orbit coupling", "program": "dft", "known_error": "We have no test on magnets, and in our tests on 54 other crystals with direct gaps over 1.2 eV, it missed the refractive index measured below the gap by 3% on average."}, "notes": ["In a magnet one shift for all transitions is crude, and those within an ion's own shell, which colour many such crystals, are missing. Local fields would lower the index and the absorption most for light polarised perpendicular to its layers. In our tests on four layered semiconductors, that index less the one within the layers was 0.2 to 0.6 too high, so a large birefringence may be half the real one, and a small one many times too small or of the wrong sign. If p, d or f levels of Pb form a band edge, spin–orbit coupling mixes them, which can brighten a weak or forbidden transition, though not one that parity forbids.", "Spin–orbit coupling, which is left out, narrows the band gap by an estimated 0.21 eV, and may move the onsets by as much.", "The onsets share the error of HSE06's gap. In our tests on 44 magnetic insulators of 3d metals, HSE06 missed the measured gap, mostly an edge of absorption, by 0.7 eV on average, and was usually too wide.", "Coordinates of k are in the reciprocal axes of the conventional cell.", "The remaining notes are on the crystal's structure and ground state.", "In our tests on five chlorides and bromides, the gap in r²SCAN with a U was up to 1.5 eV too narrow.", "With spin–orbit coupling a gap in r²SCAN+U+rVV10 is usually too narrow, so it needn't be nearer the real one than the gap without.", "r²SCAN+U+rVV10 can choose the wrong magnetic order, or give one to a crystal that really has none."], "caution": "The crystal's structure or ground state is in some doubt; see the notes after the results.", "values": {"refractive_index_at_long_wavelengths": 2.0, "electronic_permittivity": 4.01, "refractive_index_at_589_nm": 2.06, "refractive_index_at_589_nm_by_polarisation": {"perpendicular to the ab plane": 2.02, "along b": 2.08, "along a": 2.08}, "birefringence_at_long_wavelengths": 0.058, "birefringence_at_589_nm": 0.066, "abbe_number": 25, "onset_of_direct_absorption_at_1_per_μm_eV": 4.52, "onset_above_band_gap_eV": 0.47, "onset_of_direct_absorption_at_10_per_μm_eV": 5.0, "direct_absorption_at_589_nm_per_μm": 0, "efficiency_of_an_ideal_solar_cell_0.5_μm_thick_by_direct_absorption_percent": 0.0}, "structure": {"cell": {"a": 6.846, "b": 11.857, "c": 12.743, "beta": 100.31}, "sites": [["Pb", "2a", 0, 0, 0], ["Mn", "2d", 0, 0.5, 0.5], ["Mn", "4g", 0, 0.3333, 0], ["Mn", "4h", 0, 0.1663, 0.5], ["Br", "4i", 0.1263, 0, 0.3807], ["Br", "4i", 0.4109, 0, 0.1276], ["Br", "8j", 0.128, 0.3336, 0.3829], ["Br", "8j", 0.1417, 0.1842, 0.8724]], "relaxed_in": "r²SCAN+U+rVV10 (U = 1.7 eV on Mn)", "starting_structure": "a calculated one from the Alexandria database"}, "ground_state": {"method": "r²SCAN+U+rVV10", "program": "dft", "energy_above_hull_meV_per_atom": 19, "magnetic_order": "ferrimagnetic", "kind_of_order_is_decided_in_this_method": false}, "notes_on_the_results": {"notes": ["Every transition is moved up by 0.57 eV, which makes the least direct gap 4.29 eV, as in HSE06. The band gap in HSE06 is 4.05 eV, and without phonons nothing is absorbed between the two. The calculated cell is nearly 6 copies of a smaller one, whose bands it folds together, so the least direct gap here may be an indirect gap of that smaller cell.", "The transition across r²SCAN+U+rVV10's least direct gap, at a point near k = (0.61, 0.11, 0.21) in this cell's folded zone, is forbidden or nearly so: its Kane energy 2|p|²/m is under 0.01 eV. The first transition at that point whose mean Kane energy is 1 eV or more lies 0.92 eV higher.", "The polarisations' onsets lie close together: their spread, from where one reaches 1 per μm to where all do, is 0.05 eV.", "Up to 11 eV, the mean ε₂, smoothed by 0.1 eV, has peaks of 5.9 at 6.3 eV, 5.8 at 7.4 eV and 5.1 at 8.7 eV.", "The remaining notes are on the crystal's structure and ground state.", "The magnetic order is undecided, since the lowest states are too close to rank with confidence."]}, "run_times": {"this_property": ["HSE06 single point with band energies (18 atoms, 12 k-points, bands at 9 k-points, spin-polarised): 92 s on 16 vCPUs (Intel Xeon).", "r²SCAN+U+rVV10 single point with independent-particle optics (18 atoms, 96 k-points, 205 bands, k·p interpolation between the k-points, spin-polarised): 2.0 min on 16 vCPUs (Intel Xeon).", "r²SCAN+U+rVV10 single point with independent-particle optics (18 atoms, 96 k-points, 1 k-point for the optics, 69 empty bands, spin-polarised): 2.7 min on 16 vCPUs (Intel Xeon).", "Together these used 1.7 vCPU-hours."]}}